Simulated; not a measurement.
{"formula": "Mg2HfPd8", "space_group": "C2/m", "property": "orbital make-up of the electronic states", "method": {"name": "r²SCAN, with Löwdin's projections of the states", "program": "our DFT code", "known_error": "In our tests on 61 crystals, our DFT code and VASP agreed within 0.05 eV on a centre and 1 point on a share nine times in ten, but another choice of orbitals often changes a share by 10 to 60% of itself, and typically moves a centre by 0.1 eV, or by 0.3 for an early metal's d and 0.7 for a metal's p."}, "notes": ["Our DFT code projects the states on free atoms' orbitals, made orthogonal by Löwdin's method, and our own script averages over energy, so counts and shares are approximate.", "A shell's centre is the mean energy of the middle 80% of its filled states, over all its element's atoms, and its marks are the means around their 10% and 90% points. Its count includes its share of the bonds, so a formally empty shell has one too.", "Energies are from the Fermi level, and states are counted down to −12 eV, or −17 for Hf 5d. A shell may have gaps between its marks, so its centre is a mean and needn't be a level. Weight in a distant band can pull a mark far out, and the centre too.", "Densities of states are of both spins, and are converged to about 5%, except beside narrow peaks and in dips. Those at the Fermi level are averaged over about 0.1 eV, so beside a steep edge they take in its tail.", "These states are calculated without spin–orbit coupling, which would split Hf 5d."], "caution": "Some of these results are doubtful; see the notes after them.", "values": {"filled_shells": {"Hf 5d": {"electrons_per_atom": 2.6, "centre_eV": -3.36, "lower_mark_eV": -5.0, "upper_mark_eV": -0.8}, "Pd 4d": {"electrons_per_atom": 9.4, "centre_eV": -2.92, "lower_mark_eV": -4.7, "upper_mark_eV": -1.1}}, "states_at_the_fermi_level_per_eV_per_atom": 0.46, "mean_states_per_eV_per_atom_in_ranges_from_the_fermi_level": {"−1.5 to 0 eV": 0.86, "−0.3 to 0 eV": 0.34, "0 to 0.3 eV": 0.45, "0 to 1.5 eV": 0.39}, "shares_at_the_fermi_level_percent": {"Pd 4d": 45, "Hf 5d": 14, "the rest": 41}, "states_at_the_fermi_level_per_eV_per_atom_of_its_element": {"Hf 5d": 0.7, "Pd 4d": 0.29}}, "structure": {"cell": {"a": 14.185, "b": 4.028, "c": 6.264, "beta": 106.47}, "sites": [["Mg", "4i", 0.2776, 0, 0.3473], ["Hf", "2a", 0, 0, 0], ["Pd", "4i", 0.0941, 0, 0.456], ["Pd", "4i", 0.1799, 0, 0.915], ["Pd", "4i", 0.3613, 0, 0.8162], ["Pd", "4i", 0.4583, 0, 0.274]], "relaxed_in": "r²SCAN", "starting_structure": "a calculated one from the Alexandria database"}, "ground_state": {"method": "r²SCAN", "program": "our DFT code", "energy_above_hull_meV_per_atom": 55, "magnetic_order": "none"}, "notes_on_the_results": {"notes": ["Within 1.5 eV of the Fermi level the density of states, per eV and atom and averaged over about 0.1 eV, is highest (1.62) at the lower end of that range. Within 1.5 eV of the Fermi level it is lowest (0.25) at the upper end of that range.", "The rest of the states lies in shells that aren't named, such as most elements' outer s, or in no orbital, as between the atoms. At the Fermi level it is so large that the named shells are a poor description. Most metals' empty p shells aren't projected on, so their neighbours' counts and shares take in part of that weight."]}, "run_times": {"this_property": ["Our DFT code, r²SCAN single point with density of states (11 atoms, 486 k-points, 3,179-point k-mesh for the density of states): 2.0 min on 16 vCPUs (Intel Xeon)."]}}